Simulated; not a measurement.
{"formula": "AgSeF5", "space_group": "Cc", "property": "orbital make-up of the electronic states", "method": {"name": "r²SCAN, with Löwdin's projections of the states", "program": "our DFT code", "known_error": "In our tests on 61 crystals, our DFT code and VASP agreed within 0.05 eV on a centre and 1 point on a share nine times in ten, but another choice of orbitals often changes a share by 10 to 60% of itself, and typically moves a centre by 0.1 eV, or by 0.3 for an early metal's d and 0.7 for a metal's p."}, "notes": ["Our DFT code projects the states on free atoms' orbitals, made orthogonal by Löwdin's method, and our own script averages over energy, so counts and shares are approximate.", "A shell's centre is the mean energy of the middle 80% of its filled states, over all its element's atoms, and its marks are the means around their 10% and 90% points. Its count includes its share of the bonds, so a formally empty shell has one too.", "What a shell has below the lowest energy that is counted, as in the 2s bands of N, O and F, is left out, so its count can be short.", "Energies are from the valence-band top, and states are counted down to −12 eV. A shell may have gaps between its marks, so its centre is a mean and needn't be a level. Weight in a distant band can pull a mark far out, and the centre too.", "The shares of the highest filled and the lowest empty state are means over any states that are degenerate with them. Those within 0.3 eV can differ, since a flatter band nearby can outweigh that state.", "These states are calculated without spin–orbit coupling, which would split Se 4p.", "The remaining notes are on the crystal's structure and ground state.", "r²SCAN puts Cu's and Ag's filled d levels too high, so such a compound's gap is typically 1 to 2 eV too narrow, and can close."], "caution": "Some of these results are doubtful; see the notes after them.", "values": {"filled_shells": {"Ag 4d": {"electrons_per_atom": 9.9, "centre_eV": -0.62, "lower_mark_eV": -1.7, "upper_mark_eV": -0.2}, "Se 4p": {"electrons_per_atom": 1.7, "centre_eV": -6.67, "lower_mark_eV": -7.5, "upper_mark_eV": -2.1}, "F 2p": {"electrons_per_atom": 5.4, "centre_eV": -4.16, "lower_mark_eV": -6.9, "upper_mark_eV": -2.5}}, "shares_within_0.3_eV_of_the_valence_band_top_percent": {"Ag 4d": 82, "F 2p": 15, "Se 4p": 1, "the rest": 2}, "shares_within_0.3_eV_of_the_conduction_band_bottom_percent": {"Se 4p": 30, "F 2p": 15, "the rest": 54}, "shares_of_the_highest_filled_state_percent": {"Ag 4d": 79, "F 2p": 19, "Se 4p": 1, "the rest": 2}, "shares_of_the_lowest_empty_state_percent": {"Se 4p": 29, "F 2p": 14, "the rest": 56}}, "structure": {"cell": {"a": 7.794, "b": 6.174, "c": 8.667, "beta": 104.75}, "sites": [["Ag", "4a", 0, 0.0406, 0], ["Se", "4a", 0.0019, 0.4643, 0.7516], ["F", "4a", 0.1029, 0.4163, 0.5998], ["F", "4a", 0.0905, 0.2582, 0.2556], ["F", "4a", 0.2174, 0.3666, 0.8802], ["F", "4a", 0.3134, -0.05, 0.082], ["F", "4a", 0.4385, 0.3338, 0.222]], "relaxed_in": "r²SCAN", "starting_structure": "a calculated one from the Alexandria database"}, "ground_state": {"method": "r²SCAN", "program": "our DFT code", "energy_above_hull_meV_per_atom": 9, "magnetic_order": "none"}, "notes_on_the_results": {"notes": ["The rest of the states lies in shells that aren't named, such as most elements' outer s, or in no orbital, as between the atoms. At the conduction-band bottom it is so large that the named shells are a poor description. Most metals' empty p shells aren't projected on, so their neighbours' counts and shares take in part of that weight.", "The remaining notes are on the crystal's structure and ground state.", "The crystal's relaxation moved far from the starting structure.", "The crystal lies 9 meV per atom above another structure of this formula, one built by analogy with a form of TlTeF₅, in space group Pnma."]}, "run_times": {"this_property": ["Our DFT code, r²SCAN single point with density of states (14 atoms, 108 k-points, 1,008-point k-mesh for the density of states): 36 s on 16 vCPUs (AMD EPYC)."]}}